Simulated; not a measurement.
{"formula": "La2VPt3Si4", "space_group": "P-4m2", "property": "Bader charges", "method": {"name": "r²SCAN, with Bader's analysis of the density", "program": "our DFT code", "known_error": "In our tests on over 100 crystals, our DFT code's and VASP's mean charges of an element differed by 0.01 e in the median, and by about 0.3 e at most, in perchlorates, where our DFT code's match a calculation with all the electrons."}, "notes": ["Sites are numbered by element in the order of the structure's list, and are given only where an element's atoms differ by 0.05 e or more.", "A Bader charge is not an oxidation state: in a salt it's usually smaller, and in an alloy it also counts how the atoms share the space.", "Our own script averages the atoms' charges, and gives any maximum of the density on a bond between two like atoms of a non-metal or metalloid to those atoms.", "Electrons between the atoms, as in an electride, count as an atom's unless the density has a maximum there.", "The values leave out spin–orbit coupling.", "The remaining notes are on the crystal's structure and ground state.", "r²SCAN can give a metal moments that are too large, or that the real one lacks, and can choose the wrong order."], "values": {"mean_charges_e": {"La": 1.6, "V": 0.87, "Pt": -1.81, "Si": 0.34}, "charges_of_unlike_sites_e": {"Pt1": -1.54, "Pt2": -1.94, "Si1": 0.89, "Si2": 0.9, "Si3": -0.22}, "mean_basin_volumes_Å3": {"La": 20.3, "V": 12.6, "Pt": 24.3, "Si": 14.5}}, "structure": {"cell": {"a": 4.258, "c": 10.164}, "sites": [["La", "2g", 0, 0.5, 0.2564], ["V", "1a", 0, 0, 0], ["Pt", "1b", 0.5, 0.5, 0], ["Pt", "2g", 0, 0.5, 0.6179], ["Si", "1c", 0.5, 0.5, 0.5], ["Si", "1d", 0, 0, 0.5], ["Si", "2g", 0, 0.5, 0.8664]], "relaxed_in": "r²SCAN", "starting_structure": "a calculated one from the Alexandria database"}, "ground_state": {"method": "r²SCAN", "program": "our DFT code", "energy_above_hull_meV_per_atom": 16, "magnetic_order": "antiferromagnetic"}, "run_times": {"this_property": ["Our DFT code, r²SCAN single point with Bader charges (20 atoms, 243 k-points, spin-polarised): 79 s on 16 vCPUs (AMD EPYC)."]}}